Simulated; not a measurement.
{"step": "Ti(N(CH3)2)2Cl2* + H* → Ti(N(CH3)2)2Cl* + HCl*", "face": "γ-TiAl(110)", "about": "Part of a network of reactions for the thermal atomic layer deposition of TiAl on itself. The slab was cut from the crystal at rev-vdW-DF2's lattice (a = 2.808, c = 4.064 Å), and is 8.4 Å thick, with its lowest 57% of atoms held and Al outermost. Its indices are those of the usual four-atom cell, whose a is √2 times that one. In rev-vdW-DF2 it had the lowest surface energy, by only 1 to 3%, of 8 endings of 5 low-index faces that aren't polar, each in its smallest cell, at chemical potentials midway between those of the film's equilibria with its two neighbouring solids. In rev-vdW-DF2's tests of this slab with Cl, CO and an adatom, a finer k-mesh than the energies' moved an energy of adsorption by up to 0.02 eV (1.3%), a wider cell (where the site was the same) by 0.02 eV (1.4%), and more held layers by 0.09 eV (6.0%), where the percentages are of those energies' mean size. The film is taken to be this form of the crystal, though it may grow in another, or be amorphous. The clean slab has no moment in rev-vdW-DF2, but r²SCAN+rVV10 has a magnetic state that is 5 meV an atom lower, which isn't used.", "method": "Plane-wave PAW DFT in our DFT code. rev-vdW-DF2 made the structures and vibrations, from starts that learned potentials proposed, and r²SCAN+rVV10, optB88-vdW and RPBE are single points on those structures. optB88-vdW is close kin to rev-vdW-DF2, so their agreement shows little, and RPBE has no dispersion, so it binds large fragments too weakly. A star marks what is adsorbed. Each fragment is alone in its cell on a clean face, where a film that grows is crowded and rough. Energies are electronic, with no zero-point energy unless they say so. The slab is Al48Ti36, with its lowest 48 atoms held, in a cell of 1.37 nm² by 25 Å, with a dipole correction. Its k-mesh is 2×2 shifted for structures and 3×3 for energies, which are extrapolated from a Gaussian smearing of 0.2 eV. Each energy had a search for lower electronic states. rev-vdW-DF2's also tested for a magnet, and the other methods have spin only where it found one. Wavenumbers are with the slab held still, so by the reduced mass the stretch of a bond to one of its atoms is too low, by up to about half where that atom is much the lighter. Reactants and products are each at their lowest found, and apart, from runs that aren't among those timed here. For a metal complex that any cycle doses, a whole silane, H2, O2, O3 and N2O, that is only among the forms in which it lands from the gas. Atoms count as bonded within 1.22 times the sum of their covalent radii plus 0.1 Å, and hollows of different stacking aren't told apart.", "search": "The learned potential PET-MAD began 36 scans and 80 guesses with the bonds half made, and refined the lowest, which it also tried at 24 other places. Another learned potential climbed from 32 copies of the lowest tops. DFT tried 2 of the lowest paths, and a lower one may exist. Moves between sites and conformers are taken to be faster than the step. One calculator jumped between all these structures, which is the likely cause of any warning on its trajectory's energy.", "known_errors": ["Against 15 barriers of small molecules on Ru, Rh, Ir and NiAl, derived from measurements (three are those of functionals that match molecular beams, one of them RPBE), the mean absolute error was 0.41 eV (46% of the mean size) in rev-vdW-DF2, 0.50 (55%) in r²SCAN+rVV10, 0.35 (39%) in optB88-vdW and 0.16 (18%) in RPBE. On average rev-vdW-DF2 put the 7 from the gas 0.56 eV (77%) too low, the 5 splittings on the surface 0.29 eV (31%) too low and the 3 recombinations 0.28 eV (22%) too high. In rev-vdW-DF2, 29 differences between them of over 0.2 eV (0.87 on average) were 58% off, and 86% had the right sign. So rev-vdW-DF2 missed our pass mark (0.2 eV and 25%, with differences under 50% off and 85% right in sign). RPBE met it. Trends between faces are barely tested. No measured case had a halogen, a precursor or a large ligand, or was on Mo or a silicide.", "In all 26 whole reactions that were checked against tabulated enthalpies (of metal halides, carbonyls and RuO₄), all four methods put the way from the gaseous precursor to the film too far uphill, by a mean 1.6 to 1.9 eV a molecule (47% to 57% of the mean size). Their spread doesn't show this error, and how it's shared among the steps is unknown.", "A random 162 steps were searched again on PET-MAD alone, about three times as hard and from another seed. In rev-vdW-DF2 its top was over 0.1 eV lower (about 14% of a typical barrier) in 24, and that much higher in 11. Only 10 of the lower ones were converged saddles that lead to the products, and those were at most 0.5 eV lower.", "As a test of the program alone, VASP made r²SCAN+rVV10 single points on the same structures for 1099 steps of smaller fragments without spin. Its barriers differed from our DFT code's by a mean 0.004 eV (0.6% of their mean size), and by at most 0.03."], "outcome": "The top is a saddle that was converged on DFT's forces, with a negative curvature along its mode. DFT relaxations from its two sides gave the structures before and after it. Those could stop at 0.05 eV/Å, so either may be a shelf and no true minimum.", "top_above_the_reactants_eV": {"rev-vdW-DF2": 2.37, "r²SCAN+rVV10": 2.51, "optB88-vdW": 2.41, "RPBE": 2.13, "range": "0.38 eV, 16% of their mean size (0.14 eV without RPBE)"}, "reaction_energy_eV": {"rev-vdW-DF2": 1.91, "r²SCAN+rVV10": 2.04, "optB88-vdW": 1.94, "RPBE": 1.41, "range": "0.63 eV, 35% of their mean size (0.13 eV without RPBE)", "signs": "agree"}, "rates": {"about": "By transition-state theory, at kT/h over the highest in free energy of the top and the two sides, with no tunnelling, diffusion or count of equivalent paths. Where two fragments meet, a constant is per site, and is to be multiplied by both coverages. The adsorbate's atoms vibrate harmonically on a rigid slab, with imaginary modes and those under 50 cm⁻¹ raised to that, which understates the entropy of what is loosely bound.", "°C": [200, 300, 400], "forward": {"rev-vdW-DF2_zero_point_change_to_the_top_eV": -0.05, "rev-vdW-DF2_prefactor_over_the_top_at_300_°C_per_s": "3.1e+13", "log10_rate_constant_per_s": {"rev-vdW-DF2": [-11.3, -6.9, -3.8], "r²SCAN+rVV10": [-12.8, -8.1, -4.9], "optB88-vdW": [-11.7, -7.2, -4.1], "RPBE": [-8.7, -4.8, -2.0], "range": [4.1, 3.3, 2.9], "range_without_RPBE": [1.5, 1.2, 1.1]}}, "backward": {"rev-vdW-DF2_zero_point_change_to_the_top_eV": 0.01, "rev-vdW-DF2_prefactor_over_the_top_at_300_°C_per_s": "3.4e+10", "log10_rate_constant_per_s": {"rev-vdW-DF2": [5.5, 6.4, 6.9], "r²SCAN+rVV10": [5.4, 6.3, 6.9], "optB88-vdW": [5.5, 6.3, 6.9], "RPBE": [2.8, 4.1, 5.0], "range": [2.7, 2.3, 1.9], "range_without_RPBE": [0.1, 0.1, 0.0]}}}, "in_rev-vdW-DF2": {"apart": {"Ti(N(CH3)2)2Cl2*": "Ti to 4 Al and 1 Ti; N to 1 Al (×2); Cl to 1 Al (×2)", "H*": "H to 1 Al and 2 Ti", "Ti(N(CH3)2)2Cl*": "Ti to 4 Al and 1 Ti; N to 1 Al (×2)", "HCl*": "no bond to the slab"}, "along_the_path": {"before": {"eV_against_the_top_on_the_structures_mesh": -1.93, "parting_Ti1–Cl20_Å": 2.41, "forming_Cl20–H22_Å": 2.65, "bonded": "Ti to 4 Al and 1 Ti; N to 1 Al (×2); Cl to 1 Al (×2); H to 2 Al and 1 Ti"}, "top": {"eV_against_the_top_on_the_structures_mesh": 0.0, "parting_Ti1–Cl20_Å": 3.05, "forming_Cl20–H22_Å": 1.37, "bonded": "Ti to 4 Al and 1 Ti; N to 1 Al (×2); Cl to 1 Al"}, "after": {"eV_against_the_top_on_the_structures_mesh": -0.48, "parting_Ti1–Cl20_Å": 5.74, "forming_Cl20–H22_Å": 1.33, "bonded": "Ti to 4 Al and 1 Ti; N to 1 Al (×2); Cl to 1 Al"}}, "at_the_top": {"bonds_to_the_slab_Å": {"Ti1–Ti(s)": [2.78], "Ti1–Al(s)": [2.84, 2.89, 2.94, 2.98], "N6–Al(s)": [1.97], "N15–Al(s)": [1.96], "Cl21–Al(s)": [2.44]}, "own_bonds_Å": {"Ti1–N6": 2.26, "C2–N6": 1.48, "N6–C7": 1.48, "Ti1–N15": 2.28, "C11–N15": 1.48, "N15–C16": 1.48, "Ti1–Cl21": 2.4, "Cl20–H22": 1.37}, "bader_charge_e": -1.25, "bader_charges_e": {"Ti1": 1.24, "C2": 0.3, "N6": -1.35, "C7": 0.29, "C11": 0.29, "N15": -1.35, "C16": 0.3, "Cl20": -0.38, "Cl21": -0.75}, "work_function_eV": {"clean": 4.29, "with_it": 3.94}, "d_band_centre_of_the_bonded_atoms_when_clean_eV": 1.13, "moment_of_the_cell_μB": 0.17, "largest_move_of_a_slab_atom_Å": 0.19, "wavenumbers_cm-1": "66i 46 58 75 78 121 126 141 180 182 194 199 221 240 250 253 262 264 288 305 317 328 336 350 364 426 431 506 510 884 888 1010 1011 1066 1069 1087 1088 1121 1124 1194 1195 1380 1383 1410 1411 1418 1420 1435 1436 1441 1443 1450 1451 1764 2840 2876 2883 2892 2931 2934 2942 2945 3008 3014 3021 3027", "structure_Å": "Ti1 0.00 0.00 1.58; C2 2.90 -0.86 2.87; H3 3.67 -1.65 2.92; H4 3.35 0.02 2.39; H5 2.62 -0.59 3.91; N6 1.73 -1.35 2.11; C7 1.43 -2.69 2.66; H8 2.33 -3.35 2.57; H9 1.18 -2.63 3.74; H10 0.60 -3.17 2.14; C11 -1.53 2.58 2.83; H12 -2.46 3.18 2.87; H13 -1.19 2.40 3.86; H14 -0.76 3.16 2.31; N15 -1.79 1.30 2.13; C16 -2.99 0.73 2.78; H17 -3.82 1.46 2.74; H18 -3.33 -0.18 2.27; H19 -2.80 0.49 3.84; Cl20 -1.53 -2.01 3.29; Cl21 1.40 1.75 2.44; H22 -1.79 -2.49 2.03; Ti(s) 0.03 0.06 -1.20; Al(s) -2.10 -1.33 -0.06; Al(s) 2.07 -1.36 0.17; Al(s) -2.08 1.46 0.19; Al(s) 2.03 1.51 0.09"}}, "doubts": ["Some of these results are doubtful; see the notes after them."], "notes_on_the_results": {"doubts": ["The top has a moment, but r²SCAN+rVV10 would make the whole slab a magnet. So that method ran without spin, and its energy includes rev-vdW-DF2's change with spin, of -0.00 eV.", "The top has a moment in RPBE that differs from rev-vdW-DF2's by over 2 μB, so that energy may include the slab's own magnetism."]}, "run_times": ["a search for a fragment's poses with the learned potential PET-MAD (105 atoms): 1,780 s on 16 vCPUs (AMD EPYC).", "a search for a step's saddles with the learned potential PET-MAD (106 atoms): 4,460 s on 16 vCPUs (AMD EPYC).", "rev-vdW-DF2 search for a saddle and its ends in our DFT code, with the learned potential PET-MAD choosing the steps, 2 runs (106 atoms): 609 to 1,867 s each on 16 vCPUs (Intel Xeon).", "rev-vdW-DF2 relaxation of a slab in our DFT code (84 atoms): 24 s on 16 vCPUs (AMD EPYC).", "rev-vdW-DF2 single point on a slab in our DFT code, with a search for lower electronic states, 3 runs (84 to 106 atoms): 22 to 260 s each on 16 vCPUs (AMD EPYC, Intel Xeon).", "r²SCAN+rVV10 single point on a slab in our DFT code, with a search for lower electronic states, 2 runs (84 to 106 atoms): 85 to 190 s each on 16 vCPUs (AMD EPYC).", "optB88-vdW single point on a slab in our DFT code, with a search for lower electronic states (84 atoms): 35 s on 16 vCPUs (AMD EPYC).", "RPBE single point on a slab in our DFT code, with a search for lower electronic states (84 atoms): 26 s on 16 vCPUs (AMD EPYC).", "searches for saddles and their ends with a learned potential, and not DFT (106 atoms): 46 s on one shared H100.", "rev-vdW-DF2 single point on a slab in our DFT code, with a search for lower electronic states (106 atoms): 481 s on 32 vCPUs (Intel Xeon).", "optB88-vdW single point on a slab in our DFT code, with a search for lower electronic states (106 atoms): 1,010 s on 32 vCPUs (Intel Xeon).", "RPBE single point on a slab in our DFT code, with a search for lower electronic states (106 atoms): 1,003 s on 32 vCPUs (Intel Xeon).", "rev-vdW-DF2 force constants of an adsorbate by finite differences in our DFT code, 4 runs (106 atoms): 2,692 to 3,006 s each on 16 vCPUs (Intel Xeon)."]}